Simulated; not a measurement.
{"step": "AlH3Cl* → AlH2Cl* + H*", "face": "θ-CuAl₂(101)", "about": "Part of a network of reactions for the thermal atomic layer deposition of CuAl2 on itself. The slab was cut from the crystal at rev-vdW-DF2's lattice (a = 6.044, c = 4.870 Å), and is 6.3 Å thick, with its lowest 42% of atoms held and Al and Cu outermost. In rev-vdW-DF2 its surface energy is 20% above that of the lowest face that was tried, (001), at chemical potentials midway between those of the film's equilibria with its two neighbouring solids. In rev-vdW-DF2's tests of this slab with Cl, CO and an adatom, a finer k-mesh than the energies' moved an energy of adsorption by up to 0.03 eV (2.5%), a wider cell (where the site was the same) by 0.01 eV (1.1%), and more held layers by 0.11 eV (10.4%), where the percentages are of those energies' mean size. By rev-vdW-DF2's static energies this ending would take up more Al even at the film's Al-poor limit, so a lone fragment here binds to a face that would probably be partly covered. The film is taken to be this form of the crystal, though it may grow in another, or be amorphous.", "method": "Plane-wave PAW DFT in our DFT code. rev-vdW-DF2 made the structures and vibrations, from starts that learned potentials proposed, and r²SCAN+rVV10, optB88-vdW and RPBE are single points on those structures. optB88-vdW is close kin to rev-vdW-DF2, so their agreement shows little, and RPBE has no dispersion, so it binds large fragments too weakly. A star marks what is adsorbed. Each fragment is alone in its cell on a clean face, where a film that grows is crowded and rough. Energies are electronic, with no zero-point energy unless they say so. The slab is Al48Cu24, with its lowest 30 atoms held, in a cell of 1.41 nm² by 22.5 Å, with a dipole correction. Its k-mesh is 2×2 shifted for structures and 3×3 shifted for energies, which are extrapolated from a Gaussian smearing of 0.2 eV. Each energy had a search for lower electronic states. rev-vdW-DF2's also tested for a magnet, and the other methods have spin only where it found one. Wavenumbers are with the slab held still, so by the reduced mass the stretch of a bond to one of its atoms is too low, by up to about half where that atom is much the lighter. Reactants and products are each at their lowest found, and apart, from runs that aren't among those timed here. Atoms count as bonded within 1.22 times the sum of their covalent radii plus 0.1 Å, and hollows of different stacking aren't told apart.", "search": "The learned potential PET-MAD began 18 scans and 40 guesses with the bonds half made, and refined the lowest, which it also tried at 24 other places. Another learned potential climbed from 32 copies of the lowest tops. DFT tried 4 of the lowest paths, and a lower one may exist. Moves between sites and conformers are taken to be faster than the step. One calculator jumped between all these structures, which is the likely cause of any warning on its trajectory's energy.", "known_errors": ["Against 15 barriers of small molecules on Ru, Rh, Ir and NiAl, derived from measurements (three are those of functionals that match molecular beams, one of them RPBE), the mean absolute error was 0.41 eV (46% of the mean size) in rev-vdW-DF2, 0.50 (55%) in r²SCAN+rVV10, 0.35 (39%) in optB88-vdW and 0.16 (18%) in RPBE. On average rev-vdW-DF2 put the 7 from the gas 0.56 eV (77%) too low, the 5 splittings on the surface 0.29 eV (31%) too low and the 3 recombinations 0.28 eV (22%) too high. In rev-vdW-DF2, 29 differences between them of over 0.2 eV (0.87 on average) were 58% off, and 86% had the right sign. So rev-vdW-DF2 missed our pass mark (0.2 eV and 25%, with differences under 50% off and 85% right in sign). RPBE met it. Trends between faces are barely tested. No measured case had a halogen, a precursor or a large ligand, or was on Mo or a silicide.", "In all 26 whole reactions that were checked against tabulated enthalpies (of metal halides, carbonyls and RuO₄), all four methods put the way from the gaseous precursor to the film too far uphill, by a mean 1.6 to 1.9 eV a molecule (47% to 57% of the mean size). Their spread doesn't show this error, and how it's shared among the steps is unknown.", "A random 162 steps were searched again on PET-MAD alone, about three times as hard and from another seed. In rev-vdW-DF2 its top was over 0.1 eV lower (about 14% of a typical barrier) in 24, and that much higher in 11. Only 10 of the lower ones were converged saddles that lead to the products, and those were at most 0.5 eV lower.", "As a test of the program alone, VASP made r²SCAN+rVV10 single points on the same structures for 1099 steps of smaller fragments without spin. Its barriers differed from our DFT code's by a mean 0.004 eV (0.6% of their mean size), and by at most 0.03."], "outcome": "The top is a saddle that was converged on DFT's forces, with a negative curvature along its mode. DFT relaxations from its two sides gave the structures before and after it. Those could stop at 0.05 eV/Å, so either may be a shelf and no true minimum.", "top_above_the_reactants_eV": {"rev-vdW-DF2": 0.28, "r²SCAN+rVV10": 0.24, "optB88-vdW": 0.28, "RPBE": 0.29, "range": "0.05 eV, 18% of their mean size (0.04 eV without RPBE)"}, "reaction_energy_eV": {"rev-vdW-DF2": -0.37, "r²SCAN+rVV10": -0.46, "optB88-vdW": -0.34, "RPBE": -0.51, "range": "0.17 eV, 40% of their mean size (0.12 eV without RPBE)", "signs": "agree"}, "rates": {"about": "By transition-state theory, at kT/h over the highest in free energy of the top and the two sides, with no tunnelling, diffusion or count of equivalent paths. Where two fragments meet, a constant is per site, and is to be multiplied by both coverages. The adsorbate's atoms vibrate harmonically on a rigid slab, with imaginary modes and those under 50 cm⁻¹ raised to that, which understates the entropy of what is loosely bound.", "°C": [200, 300, 400], "forward": {"rev-vdW-DF2_zero_point_change_to_the_top_eV": -0.02, "rev-vdW-DF2_prefactor_over_the_top_at_300_°C_per_s": "6.3e+12", "log10_rate_constant_per_s": {"rev-vdW-DF2": [10.1, 10.6, 10.9], "r²SCAN+rVV10": [10.4, 10.8, 11.2], "optB88-vdW": [10.0, 10.5, 10.9], "RPBE": [9.9, 10.4, 10.8], "range": [0.5, 0.4, 0.4], "range_without_RPBE": [0.4, 0.3, 0.3]}}, "backward": {"rev-vdW-DF2_zero_point_change_to_the_top_eV": -0.01, "rev-vdW-DF2_prefactor_over_the_top_at_300_°C_per_s": "6.1e+12", "log10_rate_constant_per_s": {"rev-vdW-DF2": [5.9, 7.2, 8.0], "r²SCAN+rVV10": [5.3, 6.6, 7.6], "optB88-vdW": [6.2, 7.4, 8.2], "RPBE": [4.3, 5.8, 6.9], "range": [1.9, 1.6, 1.3], "range_without_RPBE": [0.9, 0.8, 0.6]}}}, "in_rev-vdW-DF2": {"apart": {"AlH3Cl*": "Al to 1 Al and 1 Cu; Cl to 1 Al; H to 1 Cu; H to 1 Al", "AlH2Cl*": "Al to 2 Al and 1 Cu; H to 1 Al (×2)", "H*": "H to 1 Al and 1 Cu"}, "along_the_path": {"before": {"eV_against_the_top_on_the_structures_mesh": -0.13, "parting_Al1–H4_Å": 1.69, "bonded": "Al to 1 Al and 1 Cu; H to 1 Al; H to 1 Cu"}, "top": {"eV_against_the_top_on_the_structures_mesh": 0.0, "parting_Al1–H4_Å": 1.81, "bonded": "Al to 1 Al and 1 Cu; Cl to 1 Al; H to 1 Al; H to 1 Cu"}, "after": {"eV_against_the_top_on_the_structures_mesh": -0.09, "parting_Al1–H4_Å": 2.57, "bonded": "Al to 1 Al and 1 Cu; Cl to 1 Al; H to 1 Al; H to 1 Al and 1 Cu"}}, "at_the_top": {"bonds_to_the_slab_Å": {"Al1–Cu(s)": [2.51], "Al1–Al(s)": [2.9], "Cl2–Al(s)": [2.58], "H3–Al(s)": [1.77], "H4–Cu(s)": [1.58]}, "own_bonds_Å": {"Al1–Cl2": 2.26, "Al1–H3": 1.71, "Al1–H4": 1.81, "Al1–H5": 1.58}, "bader_charge_e": -0.72, "bader_charges_e": {"Al1": 2.18, "Cl2": -0.87, "H3": -0.82, "H4": -0.53, "H5": -0.68}, "work_function_eV": {"clean": 4.6, "with_it": 4.71}, "d_band_centre_of_the_bonded_atoms_when_clean_eV": -3.3, "largest_move_of_a_slab_atom_Å": 0.25, "wavenumbers_cm-1": "78i 54 77 122 181 302 345 423 568 595 912 1111 1427 1549 1895", "structure_Å": "Al1 0.00 0.00 2.02; Cl2 -1.92 -1.19 2.14; H3 -0.62 1.55 1.65; H4 1.56 0.28 1.14; H5 0.60 -0.06 3.48; Cu(s) 1.05 -0.26 -0.25; Al(s) -0.51 1.93 -0.08; Al(s) -3.24 -1.82 0.02"}}, "run_times": ["a search for a fragment's poses with the learned potential PET-MAD (77 atoms): 259 s on 16 vCPUs (Intel Xeon).", "a search for a step's saddles with the learned potential PET-MAD (77 atoms): 631 s on 16 vCPUs (Intel Xeon).", "rev-vdW-DF2 search for a saddle and its ends in our DFT code, with the learned potential PET-MAD choosing the steps, 2 runs (77 atoms): 673 to 936 s each on 16 vCPUs (Intel Xeon).", "rev-vdW-DF2 relaxation of a slab in our DFT code (72 atoms): 53 s on 16 vCPUs (Intel Xeon).", "rev-vdW-DF2 single point on a slab in our DFT code, with a search for lower electronic states, 3 runs (72 to 77 atoms): 18 to 276 s each on 16 vCPUs (AMD EPYC, Intel Xeon).", "r²SCAN+rVV10 single point on a slab in our DFT code, with a search for lower electronic states, 2 runs (72 to 77 atoms): 140 to 152 s each on 16 vCPUs (AMD EPYC, Intel Xeon).", "optB88-vdW single point on a slab in our DFT code, with a search for lower electronic states, 2 runs (72 to 77 atoms): 28 to 107 s each on 16 vCPUs (AMD EPYC, Intel Xeon).", "RPBE single point on a slab in our DFT code, with a search for lower electronic states, 2 runs (72 to 77 atoms): 21 to 56 s each on 16 vCPUs (AMD EPYC).", "searches for saddles and their ends with a learned potential, and not DFT (77 atoms): 22 s on one shared H100.", "rev-vdW-DF2 force constants of an adsorbate by finite differences in our DFT code (77 atoms): 449 s on 16 vCPUs (Intel Xeon)."]}